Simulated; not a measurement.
{"formula": "CaPd", "space_group": "Pm-3m", "property": "surface energy and work function", "of": {"face": "(1 0 0)", "terminations": ["Ca, with Pd at 1.75 Å beneath it as cut", "Pd, with Ca at 1.75 Å beneath it as cut"]}, "method": {"name": "r²SCAN on a slab", "program": "dft", "known_error": "In our r²SCAN tests, work functions were 0.2 eV too low on average and up to 0.7 (37 faces of 16 crystals), and five elements' mean surface energies within 21% of measurement; compounds' are untested."}, "notes": ["The surface stress is rough: in our test on one face of a metal, it went from 0.8 to 1.9 N/m with the mesh and the thickness.", "The cut breaks 32.6 Ca–Pd (3.03 Å), 8.1 Ca–Ca (3.50 Å) and 8.1 Pd–Pd (3.50 Å) bonds per nm², for the two new faces together.", "The slab's two sides differ, so its energy and stress are their means, and any pair of numbers is in the order of the terminations.", "The slab is bare and stoichiometric. A learned potential (PET-OMat) chose its cut and starting positions, from which r²SCAN relaxed it, with its middle held. A reconstruction may have been missed, and no other thickness was tried.", "The remaining notes are on the crystal's structure and ground state.", "A real form can lie above another if it is made at high pressure or temperature. DFT can also misrank two forms, as r²SCAN puts rutile above anatase, and hcp Co above bcc."], "structure": {"cell": {"a": 3.504}, "sites": [["Ca", "1a", 0, 0, 0], ["Pd", "1b", 0.5, 0.5, 0.5]], "relaxed_in": "r²SCAN", "starting_structure": "a calculated one from the Materials Project", "slab": {"atoms": 8, "thickness_A": 14.0, "surface_cell": {"a": 3.5, "b": 3.5, "gamma": 90.0}}}, "values": {"mean_surface_energy_J_per_m2": 1.33, "work_function_eV": [3.1, 4.43], "mean_tensile_surface_stress_averaged_over_directions_N_per_m": -0.8, "outer_atoms_move_out_from_slab_middle_A": [{"Ca": -0.07}, {"Pd": -0.39}]}, "ground_state": {"method": "r²SCAN", "program": "dft", "energy_above_hull_meV_per_atom": 11, "magnetic_order": "none"}, "notes_on_the_results": {"notes": ["Another cut of this face gives 1.23 J/m².", "Another cut of this face gives 1.16 J/m².", "The remaining notes are on the crystal's structure and ground state.", "The crystal lies 11 meV per atom above another structure of this formula, one built by analogy with a form of EuPd, in space group Cmcm."]}, "run_times": {"this_property": ["The learned potential PET-OMat, first guess at the structure, which DFT may not use (2 atoms): 9 s on 4 vCPUs (Intel Xeon).", "The learned potential PET-OMat, screening and relaxations of candidate slabs, 3 runs (at most 112 atoms): from 17 s (1 face) to 43 s (7 faces) on 16 vCPUs (Intel Xeon), summing to 83 s.", "r²SCAN relaxation in a fixed cell (12 atoms, 88 k-points, cell with vacuum, 4 steps): 29 s on 4 vCPUs (Intel Xeon 6975P-C).", "r²SCAN relaxation in a fixed cell (32 atoms, 40 k-points, cell with vacuum, 4 steps): 45 s on 16 vCPUs (AMD EPYC).", "r²SCAN single point, 4 runs: from 13 s (2 atoms, 4,752 k-points) to 2.3 min (32 atoms, 77 k-points, cell with vacuum) on 4 vCPUs, summing to 3.6 min.", "r²SCAN relaxation in a fixed cell (8 atoms, 121 k-points, cell with vacuum, 4 steps): 23 s on 4 vCPUs (AMD EPYC).", "r²SCAN relaxation in a fixed cell, 4 runs (cell with vacuum): from 10 s (16 atoms, 64 k-points, 4 steps) to 50 s (32 atoms, 40 k-points, 4 steps) on 16 vCPUs (AMD EPYC), summing to 98 s.", "r²SCAN single point, 6 runs: from 10 s (2 atoms, 3,993 k-points) to 33 s (8 atoms, 256 k-points, cell with vacuum) on 4 vCPUs (AMD EPYC), summing to 2.1 min.", "r²SCAN single point, 3 runs (cell with vacuum): from 14 s (16 atoms, 121 k-points) to 48 s (32 atoms, 77 k-points) on 16 vCPUs (AMD EPYC), summing to 85 s.", "Together these used 1.8 vCPU-hours.", "These runs were for 7 cuts of its faces together."]}}